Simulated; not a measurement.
{"formula": "Mg2MnSc2S6", "space_group": "C2/m", "property": "electronic permittivity and Born charges", "method": {"name": "HSE06 perturbation theory, with the ions held, on the structure from r²SCAN, in its magnetic order and averaged over that order's domains", "program": "dft", "known_error": "In our tests of HSE06 on 15 magnetic insulators, beside four in which it gave no value or didn't finish, the electronic permittivity was typically 6% from the measured one, and no crystal's mean error was much over 10%, except in two compounds of Eu, whose values were 20 and 51% too high."}, "notes": ["The indices and the reflectance, at normal incidence, hold well below the gap and above the vibrations, and the polarisability is by Clausius and Mossotti's relation. A single permittivity is a mean over directions, and the single index and the reflectance follow from the mean electronic permittivity. The principal indices are listed lowest first, and the birefringence is their spread.", "Tensors have x along a and y in the plane of a and b, and a Born tensor is that of the atom at its site's listed position, with a row for each direction of the field. An element's sites are numbered in the structure's order.", "The structure's stability wasn't tested in HSE06.", "The remaining notes are on the crystal's structure and ground state.", "r²SCAN can choose the wrong magnetic order, or give one to a crystal that really has none."], "caution": "Some of these results are doubtful; see the notes after them.", "structure": {"cell": {"a": 6.343, "b": 11.169, "c": 6.373, "beta": 108.97}, "sites": [["Mg", "4g", 0, 0.1665, 0], ["Mn", "2c", 0, 0, 0.5], ["Sc", "4h", 0, 0.3358, 0.5], ["S", "4i", 0.2423, 0, 0.2586], ["S", "8j", 0.2454, 0.1741, 0.7448]], "relaxed_in": "r²SCAN", "starting_structure": "a calculated one from the Alexandria database"}, "values": {"electronic_permittivity": 5.88, "refractive_index": 2.43, "principal_refractive_indices": [2.328, 2.467, 2.479], "birefringence": 0.152, "reflectance_below_the_gap": 0.173, "electronic_polarisability_Å3_per_formula_unit": 31.6, "electronic_permittivity_tensor": [[6.15, 0, 0.02], [0, 6.09, 0], [0.02, 0, 5.42]], "born_charges_e": [{"site": "Mg", "mean": 2.59, "tensor": [[2.34, 0, -0.01], [0, 2.19, 0], [-0.01, 0, 3.23]]}, {"site": "Mn", "mean": 2.27, "tensor": [[2.32, 0, 0.01], [0, 2.93, 0], [0.03, 0, 1.56]]}, {"site": "Sc", "mean": 3.58, "tensor": [[4.32, 0, 0.01], [0, 3.86, 0], [-0.03, 0, 2.55]]}, {"site": "S1", "mean": -2.46, "tensor": [[-2.2, 0, -0.6], [0, -3.05, 0], [-0.56, 0, -2.14]]}, {"site": "S2", "mean": -2.42, "tensor": [[-2.81, 0, 0.3], [0.01, -2.23, -0.15], [0.29, -0.18, -2.21]]}]}, "ground_state": {"method": "r²SCAN", "program": "dft", "energy_above_hull_meV_per_atom": 30, "magnetic_order": "antiferromagnetic"}, "notes_on_the_results": {"notes": ["Those differ slightly, which adds to the error of any difference between the runs, and can by itself fail a check.", "The field's k-mesh was a little too coarse. So HSE06's response is corrected by half of the change that PBEsol+U shows from that mesh to a converged one, since HSE06's electronic permittivity changed by about that share in our tests. Uncorrected, the mean electronic permittivity is 5.81.", "Where the gap without exact exchange is narrow or closed, as it is here, HSE06's electronic permittivity can be far off.", "The remaining notes are on the crystal's structure and ground state.", "Without a U, the gap in r²SCAN of a compound with moments on an open d shell can be several times too narrow."]}, "run_times": {"this_property": ["HSE06 single point (22 atoms, 24 k-points, spin-polarised): 91 s on 16 vCPUs (Intel Xeon).", "HSE06 DFPT permittivity and Born charges with their ground state (22 atoms, 24 k-points, spin-polarised): 67 min on 32 vCPUs (Intel Xeon).", "PBEsol+U single point (22 atoms, 24 k-points, spin-polarised): 14 s on 4 vCPUs (AMD EPYC).", "PBEsol+U single point (22 atoms, 108 k-points, spin-polarised): 34 s on 16 vCPUs (Intel Xeon).", "PBEsol+U single point with band energies, 2 runs (22 atoms, 108 k-points, spin-polarised): 55 s (bands at 46 k-points) and 91 s (bands at 108 k-points) on 16 vCPUs (Intel Xeon).", "PBEsol+U DFPT permittivity and Born charges with their ground state (22 atoms, 24 k-points, spin-polarised): 3.3 min on 16 vCPUs (Intel Xeon).", "PBEsol+U DFPT permittivity and Born charges with their ground state (22 atoms, 50 k-points, further k-points of its own for the field's response, spin-polarised): 3.9 min on 16 vCPUs (Intel Xeon).", "Together these used 39 vCPU-hours."]}}